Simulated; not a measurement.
{"formula": "TlIn2PuI6", "space_group": "R3", "property": "magnetic ordering temperature, exchange couplings and magnons", "method": {"name": "r²SCAN+U (U = 1 eV on Pu) fit to collinear orders' energies, with a classical Monte Carlo", "program": "The DFT code and UppASD 6.0.2", "known_error": "Our tests had too few crystals with such spins to give its error."}, "notes": ["These values belong to the calculated collinear order, which may well not be the real one, and another order would have others.", "The couplings are from the energies of collinear orders, with the relaxed crystal held. 10 runs were made, in cells of up to 40 atoms. The k-meshes have 6 to 16 points. The order's distortion, which is averaged out of the structure, is left out of these runs too. It lowers the calculated order, so the model can understate that order's stability and its ordering temperature.", "The remaining notes are on the crystal's structure and ground state.", "r²SCAN+U can choose the wrong magnetic order, or give one to a crystal that really has none."], "caution": "Some of these results are doubtful; see the notes after them.", "values": {"curie_temperature_K": null}, "structure": {"cell": {"a": 8.63, "c": 22.21}, "sites": [["Tl", "3a", 0, 0, 0], ["In", "3a", 0, 0, 0.1954], ["In", "3a", 0, 0, 0.707], ["Pu", "3a", 0, 0, 0.5092], ["I", "9b", 0.0025, 0.7175, 0.5976], ["I", "9b", 0.0564, 0.3448, 0.0999]], "relaxed_in": "r²SCAN+U (U = 1 eV on Pu)", "starting_structure": "a calculated one from the Alexandria database"}, "ground_state": {"method": "r²SCAN+U", "program": "dft", "energy_above_hull_meV_per_atom": 28, "magnetic_order": "ferromagnetic", "kind_of_order_is_decided_in_this_method": false}, "notes_on_the_results": {"notes": ["The fit is too poor for any of the figures below to be given as a value. Such a misfit comes from couplings of more than two spins, from orbitals that are filled differently in different orders, or from longer couplings than could be fitted.", "They are fitted to E = −Σ J e·e over pairs of unit vectors, so a positive J favours parallel spins. There are 2 couplings, out to 8.9 Å, which take in those of longer bonds. Of the couplings, 1 is too small to tell from none, and taken as none. The fit misses the energies by 0.01 meV per spin, where those energies span 0.04 meV per spin. The spins are Pu 5.0 μB, by the orders' net moments. Spin–orbit coupling is left out, and the functional describes the f moments of Pu badly, so what follows may be far from the truth.", "No coupling reaches 0.01 meV, so its spins are as good as free, and there are no values.", "The remaining notes are on the crystal's structure and ground state.", "The ground state's moments on plutonium are the spins alone, without the orbital moments that spin–orbit coupling brings. The real moments on plutonium, and their order, may be quite different, or they may vanish.", "The magnetic order is undecided, since the lowest states are too close to rank with confidence. The spins lie 8.6 Å or more apart and hardly couple, so they would be paramagnetic at all but the lowest temperatures.", "An order of the f orbitals shifts atoms by up to 0.03 Å, which is averaged out in the structure that is given."]}, "run_times": {"this_property": ["r²SCAN+U single point, 8 runs (spin-polarised): from 88 s (20 atoms, 12 k-points) to 10 min (40 atoms, 6 k-points) on 16 vCPUs (Intel Xeon), summing to 32 min.", "r²SCAN+U single point, 2 runs (20 atoms, 16 k-points, spin-polarised): 6.7 to 12 min each on 4 vCPUs (Intel Xeon).", "Together these used 9.7 vCPU-hours."]}}